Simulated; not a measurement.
{"formula": "ZnS", "space_group": "P6_3mc", "property": "point defect", "of": {"defect": "S vacancy", "site": ["S", "2a", 0, 0, 0.2751]}, "method": {"name": "r²SCAN supercell at one k-point, searched from several starting structures in PBEsol, corrected for its size, and set against HSE06's band edges", "program": "VASP 6.6.1, with our DFT code for the band edges and the permittivity, and pydefect 0.10.1 for the correction", "known_error": "Seven anion vacancies' levels were 0.6 eV from measured ones on average; formation energies were 0.5 eV off for Schottky and Frenkel pairs, nearly all in halides, and a like calculation of neutral oxygen vacancies was 0.8 eV off."}, "notes": ["The remaining notes are on the crystal's structure and ground state.", "The gap in r²SCAN is typically 20 to 30% too narrow, by our tests."], "caution": "Some of these results are doubtful; see the notes after them.", "structure": {"cell": {"a": 3.811, "c": 31.137}, "sites": [["Zn", "2a", 0, 0, 0], ["Zn", "2a", 0, 0, 0.2002], ["Zn", "2b", "1/3", "2/3", 0.1001], ["Zn", "2b", "1/3", "2/3", 0.4001], ["Zn", "2b", "1/3", "2/3", 0.8001], ["S", "2a", 0, 0, 0.0749], ["S", "2a", 0, 0, 0.2751], ["S", "2b", "1/3", "2/3", 0.1752], ["S", "2b", "1/3", "2/3", 0.475], ["S", "2b", "1/3", "2/3", 0.8751]], "relaxed_in": "r²SCAN", "starting_structure": "a measured one from the Crystallography Open Database"}, "values": {"host_band_gap_eV": 3.38, "stable_charges": [2, 0, -1, -2], "transition_levels": [{"charges": "+2/0", "above_valence_band_eV": 1.63, "below_conduction_band_eV": 1.75}, {"charges": "0/-1", "above_valence_band_eV": 2.91, "below_conduction_band_eV": 0.47}, {"charges": "-1/-2", "above_valence_band_eV": 2.98, "below_conduction_band_eV": 0.4}], "formation_energy_with_fermi_level_at_valence_band_top_eV": {"+2": -1.24, "+1": 0.77, "0": 2.03, "-1": 4.94, "-2": 7.92}, "formation_energy_with_fermi_level_in_mid_gap_eV": 2.03, "growth_for_these_energies": {"favours_the_defect": "most", "chemical_potentials_from_elements_at_0_K_eV": {"S": -1.96}, "in_equilibrium_with": ["elemental Zn"]}, "opposite_growth": {"chemical_potentials_from_elements_at_0_K_eV": {"S": 0.0}, "in_equilibrium_with": ["elemental S"], "adds_to_formation_energy_eV": 1.96}, "unpaired_electrons": {"+2": 0, "0": 0, "-1": 1, "-2": 0}, "capture_of_a_carrier": {"charge_before": 1, "captures": "hole", "zero_phonon_line_eV": 2.01, "relaxation_energy_eV": 1.07, "mean_phonon_energy_meV": 19, "huang_rhys_factor": 56.4, "classical_barrier_to_nonradiative_capture_eV": 0.21, "emission_peak_if_radiative_eV": 0.94, "emission_width_at_300_K_eV": 0.56}}, "ground_state": {"method": "r²SCAN", "program": "our DFT code", "energy_above_hull_meV_per_atom": 0, "magnetic_order": "none"}, "notes_on_the_results": {"notes": ["Charges from +2 to −2 were calculated, in a supercell of 180 atoms whose images lie 11.4 Å apart. There, at one mean-value k-point, away from Γ, VASP relaxed 15 defect structures with PBEsol, and then, with r²SCAN, the best at each charge that the defect held. A relaxation stops, often at its first step in the second functional, once it is predicted to gain under 4 meV more in the first or 8 meV in the second, and that gain is counted. One that runs out of steps may have up to 50 meV left. The size correction (after Kumagai and Oba) uses a static permittivity of 8.5 to 8.6 by axis. Of three sites it is on the one that is lowest at a charge of +2, by 0.01 and 0.03 eV in PBEsol. Its other charges were started only there, and on another site its levels may differ. Of the five sites that S has, only three were calculated.", "Aligned by the mean electrostatic potential, HSE06's valence-band top lies 0.46 eV below r²SCAN's, and its conduction-band bottom 0.20 eV above r²SCAN's, whose gap is 2.72 eV with the supercell's settings. Unless it is said below, a deep level stays put while those edges move, so its depth changes by that edge's shift.", "The level (+2/0) takes more than one electron at once (negative U), and there the charge +1 lies 0.37 eV higher.", "At a charge of +2, its 4 nearest Zn (at first 2.33 Å away) move about 0.6 Å outwards. At a charge of 0, its 4 nearest Zn (at first 2.33 Å away) move by up to 0.2 Å outwards and 0.6 Å inwards. At a charge of −1, with one unpaired electron and 59% of the atoms' spin on four Zn, its 4 nearest Zn (at first 2.33 Å away) move about 0.45 Å inwards. At a charge of −2, its 4 nearest Zn (at first 2.33 Å away) move about 0.45 Å inwards.", "At a charge of +1 the defect can capture a hole from the valence-band top, which frees 2.01 eV. The atoms then move, by 7.2 amu^½ Å in mass-weighted distance, and give 1.07 eV to phonons, so the emission peaks at 0.94 eV. Of that relaxation, 0.03 eV is the correction for the cell's size, mostly for the ions' polarisation beyond it. The motion and its forces are only those within the cell. By the forces that set off that motion, the phonons' mean energy is 19 meV, and so the Huang–Rhys factor is 56. That makes the band 0.33 eV wide at half its height in the cold, and 0.56 eV at 300 K. The two states' parabolas cross 0.21 eV up, which is the classical barrier to capture without light. Any error in HSE06's gap passes into these energies. This capture is at the level (+2/+1), 2.01 eV above the valence-band top and 1.37 eV below the conduction-band bottom. That isn't among the levels above, since the state at a charge of +1 misses being stable by 0.37 eV where it comes nearest. In that state, with one unpaired electron and 46% of the atoms' spin on three Zn, its 4 nearest Zn (at first 2.33 Å away) move by up to 0.4 Å outwards. Stiff modes rule the phonons' mean energy, so the Huang–Rhys factor is a lower bound. In our tests in GaN, this method's emission peaks were 0.15 to 0.9 eV too low.", "With the Fermi level less than 0.62 eV above the valence-band top its energy is below zero, so it would form until it had pushed the Fermi level back.", "The charge −1 is stable by only 0.04 eV, which is within this method's error, so it may not be stable at all. HSE06 often makes so wide a gap too narrow, by a few tenths of an eV or, in the widest, by over 2 eV, so levels may lie further from one edge or both than is given, and one just inside the true gap may be missed. The edges' error also passes into the formation energies of charged states, and of those with a shallow or localised carrier.", "Another form of this crystal is 1 meV per atom lower, so this one may be unstable to a distortion that this supercell can't hold."]}, "run_times": {"this_property": ["Our DFT code, r²SCAN single point (20 atoms, 36 k-points): 9 s on 4 vCPUs (AMD EPYC).", "Our DFT code, HSE06 single point (20 atoms, 36 k-points): 36 s on 16 vCPUs (AMD EPYC).", "Our DFT code, r²SCAN single point with band energies (20 atoms, 64 k-points, bands at 4 k-points): 15 s on 4 vCPUs (AMD EPYC).", "Our DFT code, r²SCAN DFPT Γ-point phonons, permittivity and Born charges with their ground state (20 atoms, 49 k-points, further k-points of its own for the field's response): 92 s on 16 vCPUs (AMD EPYC).", "pydefect, finite-size charge corrections, 18 runs: 2 to 5 s each on 4 vCPUs, summing to 66 s.", "Its runs, timed or not, include those on the perfect crystal, and any on an element, but not those behind its hull of competing phases."]}}